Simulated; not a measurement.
{"formula": "Sr2ZnIrO6", "space_group": "P-1", "property": "phonon spectrum", "method": {"name": "harmonic phonons by finite displacements in r²SCAN", "program": "Our DFT code for the forces and phonopy 4.13 for the interpolation, with our own scripts for the force constants and sums", "known_error": "In our tests of r²SCAN, 11 of 136 crystals with a measured structure had an imaginary mode, and in 7 crystals whose lowest mode was at 20i to 73i cm⁻¹, VASP's lay within 9 cm⁻¹ of it."}, "notes": ["The force constants are from frozen waves at 8 distinct wavevectors, on a superlattice that is at least 11 Å across.", "The LO–TO splitting is from Born charges and ε∞ found by perturbation theory in our DFT code with PBEsol+U, on the crystal as relaxed in PBEsol+U, with a U of 2.5 eV on Ir, so the longitudinal modes and the highest frequency are less sure than the rest.", "The zone's boundary is listed only where a wave doubles the cell.", "The dispersion's lines are in the reciprocal axes of the conventional cell, and run from Γ up to the wave that doubles the primitive cell. A point with * is interpolated, which is least sure for the lowest branches, and can make a real mode imaginary. At ζ = 0 the longitudinal modes have their shift for that direction.", "A negative frequency is an imaginary one.", "Wavevectors q are in the reciprocal axes of the conventional cell.", "The values leave out spin–orbit coupling.", "The remaining notes are on the crystal's structure and ground state.", "The magnetic orders were compared without spin–orbit coupling, which is strong on Ir, and can change which is lowest.", "r²SCAN can choose the wrong magnetic order, or give one to a crystal that really has none."], "caution": "Some of these results are doubtful; see the notes after them.", "values": {"has_imaginary_modes": true, "most_imaginary_frequency_cm-1": -20, "most_imaginary_at": "q = (1/2, 1/2, 0)", "highest_frequency_cm-1": 765, "optical_frequencies_at_gamma_cm-1": [52, 56, 129, 131, 133, 140, 150, 152, 173, 182, 185, 196, 254, 264, 294, 320, 325, 340, 381, 385, 402, 545, 546, 610, 618, 622, 761], "frequencies_at_zone_boundary_cm-1": {"q = (1/2, 1/2, 0)": [-20, 78, 99, 106, 108, 116, 123, 132, 142, 152, 190, 193, 203, 208, 244, 270, 294, 301, 332, 352, 354, 375, 403, 421, 552, 610, 622, 634, 685, 728], "q = (1/2, 1/2, 1/2)": [38, 81, 97, 102, 106, 120, 122, 130, 134, 157, 190, 194, 202, 220, 236, 276, 282, 306, 339, 345, 357, 367, 406, 421, 552, 612, 620, 634, 685, 727], "q = (0, 1/2, 1/2)": [60, 83, 90, 91, 103, 110, 134, 158, 158, 166, 169, 179, 189, 208, 228, 261, 285, 293, 337, 359, 366, 377, 404, 405, 537, 538, 611, 614, 727, 755], "q = (1/2, 0, 0)": [62, 79, 90, 92, 105, 110, 131, 138, 152, 166, 169, 182, 189, 211, 229, 238, 287, 313, 326, 354, 358, 370, 417, 418, 535, 539, 608, 612, 731, 755], "q = (0, 1/2, 0)": [62, 73, 79, 105, 108, 110, 138, 142, 146, 163, 166, 182, 189, 210, 227, 241, 279, 323, 332, 349, 355, 366, 415, 423, 533, 541, 605, 616, 730, 755], "q = (1/2, 0, 1/2)": [65, 73, 78, 106, 110, 114, 138, 152, 156, 164, 166, 183, 192, 205, 226, 263, 274, 305, 341, 356, 363, 375, 403, 409, 535, 541, 609, 617, 726, 754], "q = (0, 0, 1/2)": [84, 86, 93, 95, 98, 117, 117, 123, 127, 185, 197, 197, 199, 216, 226, 267, 273, 310, 340, 342, 350, 351, 410, 425, 554, 616, 617, 627, 674, 723]}, "dispersion_cm-1": {"(ζ, 0, 0)": {"ζ = 0": [0, 0, 0, 52, 56, 130, 133, 135, 140, 150, 153, 175, 185, 196, 225, 254, 264, 295, 320, 328, 381, 385, 398, 402, 545, 546, 610, 619, 693, 761], "ζ = 1/4*": [45, 50, 87, 91, 105, 119, 126, 129, 133, 146, 153, 178, 187, 215, 222, 250, 277, 304, 319, 334, 373, 384, 406, 410, 540, 542, 611, 614, 709, 762], "ζ = 1/2": [62, 79, 90, 92, 105, 110, 131, 138, 152, 166, 169, 182, 189, 211, 229, 238, 287, 313, 326, 354, 358, 370, 417, 418, 535, 539, 608, 612, 731, 755]}, "(0, ζ, 0)": {"ζ = 0": [0, 0, 0, 52, 56, 130, 133, 135, 140, 150, 153, 173, 182, 196, 227, 254, 264, 294, 320, 330, 381, 385, 397, 402, 545, 546, 611, 620, 690, 761], "ζ = 1/4*": [42, 49, 81, 98, 111, 123, 124, 128, 138, 139, 147, 176, 186, 213, 225, 251, 274, 307, 325, 328, 374, 380, 406, 413, 541, 543, 606, 618, 705, 763], "ζ = 1/2": [62, 73, 79, 105, 108, 110, 138, 142, 146, 163, 166, 182, 189, 210, 227, 241, 279, 323, 332, 349, 355, 366, 415, 423, 533, 541, 605, 616, 730, 755]}, "(0, 0, ζ)": {"ζ = 0": [0, 0, 0, 52, 56, 130, 131, 133, 140, 150, 153, 182, 182, 196, 220, 254, 264, 294, 325, 326, 381, 385, 394, 402, 545, 546, 618, 619, 678, 761], "ζ = 1/4*": [56, 57, 100, 104, 107, 119, 126, 126, 146, 153, 155, 179, 195, 196, 211, 262, 270, 302, 329, 330, 372, 374, 403, 414, 548, 571, 615, 618, 682, 752], "ζ = 1/2": [84, 86, 93, 95, 98, 117, 117, 123, 127, 185, 197, 197, 199, 216, 226, 267, 273, 310, 340, 342, 350, 351, 410, 425, 554, 616, 617, 627, 674, 723]}}, "density_of_states": {"bin_width_cm-1": 40, "percent_of_modes": [0, 5, 14, 12, 11, 7, 5, 5, 8, 6, 6, 0, 0, 5, 2, 7, 0, 3, 3, 0], "percent_imaginary": "<0.1"}, "mean_frequency_cm-1": null, "zero_point_energy_meV_per_atom": null, "vibrational_entropy_J_per_K_mol_atoms": null, "isochoric_heat_capacity_J_per_K_mol_atoms": null}, "structure": {"cell": {"a": 5.549, "b": 5.554, "c": 5.59, "alpha": 60.51, "beta": 60.4, "gamma": 89.93}, "sites": [["Sr", "2i", 0.2484, 0.7484, 0.5006], ["Zn", "1a", 0, 0, 0], ["Ir", "1e", 0.5, 0.5, 0], ["O", "2i", 0.2172, 0.3005, 0.9987], ["O", "2i", 0.2474, 0.2741, 0.481], ["O", "2i", 0.3113, 0.7948, 0.9765]], "relaxed_in": "r²SCAN", "starting_structure": "a calculated one from the Alexandria database"}, "ground_state": {"method": "r²SCAN", "program": "our DFT code", "energy_above_hull_meV_per_atom": 0, "magnetic_order": "antiferromagnetic"}, "notes_on_the_results": {"notes": ["There are imaginary modes at 1 of the 8 wavevectors that were calculated. The lowest calculated mode is 20i cm⁻¹ at q = (1/2, 1/2, 0). It has 63% of its kinetic energy on O and 37% on Sr. O moves furthest. So the crystal would probably distort at 0 K, unless zero-point motion prevents it. Heat can make such a structure stable, which harmonic phonons can't show.", "The optical frequencies at Γ are without the shift of the longitudinal modes, which takes none above the highest.", "The sums over the modes don't count as values, since they need every mode to be real. With every imaginary mode taken as a real one of the same size, the sums over the zone give a mean frequency of 299 cm⁻¹, a zero-point energy of 55.7 meV per atom, and at 298 K an entropy of 24.2 and a heat capacity of 20.4 J/(K·mol of atoms). The lowest gap in the spectrum runs from 425 to 533 cm⁻¹.", "The forces are those of its calculated antiferromagnetic order at 0 K.", "The remaining notes are on the crystal's structure and ground state.", "The crystal's relaxation began in space group C2/m with 10 atoms in the primitive cell, and didn't keep that symmetry.", "Without a U, the gap in r²SCAN of a compound with moments on an open d shell can be several times too narrow."]}, "run_times": {"this_property": ["Our DFT code, r²SCAN single point, 151 runs (spin-polarised): from 19 s (20 atoms, 240 k-points) to 2.5 min (40 atoms, 120 k-points) on 16 vCPUs, summing to 3.2 h.", "Our DFT code, PBEsol+U single point, 8 runs (20 atoms, spin-polarised): from 16 s (24 k-points, light settings) to 32 s (36 k-points) on 4 vCPUs (Intel Xeon), summing to 3.0 min.", "Our DFT code, PBEsol+U single point, 2 runs (20 atoms, spin-polarised): 23 s (150 k-points) and 37 s (192 k-points) on 16 vCPUs (Intel Xeon).", "Our DFT code, PBEsol+U search for the lowest filling of the orbitals, 2 runs (20 atoms, 12 k-points, spin-polarised, light settings): 11 to 14 s each on 4 vCPUs (Intel Xeon).", "Our DFT code, PBEsol+U relaxation (20 atoms, 72 k-points, spin-polarised, 10 steps): 57 s on 16 vCPUs (Intel Xeon).", "Our DFT code, PBEsol+U single point with band energies, 3 runs (20 atoms, 150 k-points, spin-polarised): from 12 s (bands at 30 k-points) to 30 s (bands at 275 k-points) on 16 vCPUs, summing to 68 s.", "Our DFT code, PBEsol+U DFPT permittivity and Born charges with their ground state (20 atoms, 150 k-points, further k-points of its own for the field's response, spin-polarised): 3.9 min on 16 vCPUs (Intel Xeon).", "phonopy, phonon spectrum and thermal properties from given force constants (10 atoms): 4 s on 4 vCPUs (AMD EPYC).", "phonopy, phonon density of states from given force constants (10 atoms): 3 s on 4 vCPUs (AMD EPYC).", "phonopy, phonon dispersion from given force constants (10 atoms): 2 s on 4 vCPUs (AMD EPYC).", "Together these used 53 vCPU-hours."]}}